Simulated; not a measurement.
{"formula": "Dy5V2O12", "space_group": "P-1", "property": "effective masses", "method": {"name": "r²SCAN+U without spin–orbit coupling or phonons, as the bare bands' conductivity masses, averaged over each edge's carriers at 300 K", "program": "Our DFT code and BoltzTraP2 26.3.1"}, "notes": ["A carrier's mass is the harmonic mean over directions.", "The distance to the next band is the least at one k-point, among the states within 0.1 eV of the edge.", "Real 4f levels, which are left out, can lie within the gap, and then take the place of a band edge.", "The moments are held in their order, which a real crystal may have lost at 300 K. Another order, even of nearly the same energy, can halve or double a heavy mass.", "Values are capped at 50 mₑ. A heavier mass is only rough, and the interpolation's noise can make it far too light.", "These masses can depend strongly on the U, and with the same U two codes differed by a quarter in one of our tests. Real carriers in such a crystal may hop as small polarons, which are left out.", "The remaining notes are on the crystal's structure and ground state.", "Dy is calculated as trivalent, with its 4f electrons held in the core, so their moment and levels are left out. Its PAW file is pslibrary's, regenerated with an added f projector that was set by agreement with VASP.", "r²SCAN+U can choose the wrong magnetic order, or give one to a crystal that really has none.", "A U can give moments to a compound with one d electron that really has none, as it does the metal SrVO₃, and VO₂, whose ions really pair."], "caution": "Some of these results are doubtful; see the notes after them.", "structure": {"cell": {"a": 5.75, "b": 6.692, "c": 7.257, "alpha": 105.64, "beta": 90.26, "gamma": 115.28}, "sites": [["Dy", "1a", 0, 0, 0], ["Dy", "2i", 0.3073, 0.619, 0.6691], ["Dy", "2i", 0.3079, 0.6123, 0.1416], ["V", "2i", 0.233, 0.0003, 0.4786], ["O", "2i", 0.0035, 0.0019, 0.685], ["O", "2i", 0.0952, 0.6909, 0.9219], ["O", "2i", 0.1014, 0.685, 0.4244], ["O", "2i", 0.4047, 0.3069, 0.076], ["O", "2i", 0.416, 0.3164, 0.5802], ["O", "2i", 0.4865, 0.0002, 0.3182]], "relaxed_in": "r²SCAN+U (U = 1 eV on V)", "starting_structure": "a calculated one from the Alexandria database"}, "values": {"electron_mass_mₑ": "over 50", "electron_masses_by_direction_mₑ": {"at 20° from [10−1]": "over 50", "at 22° from the normal to the bc plane": "over 50", "at 18° from b": "over 50"}, "electron_density_of_states_mass_mₑ": 25, "effective_density_of_conduction_states_at_300_K_per_cm3": 3.1e+21, "distance_to_the_next_conduction_band_of_its_spin_eV": 0.31, "hole_mass_mₑ": 9.2, "hole_masses_by_direction_mₑ": {"along a": 3.3, "at 12° from c": "over 50", "at 12° from the normal to the ac plane": "over 50"}, "hole_density_of_states_mass_mₑ": 11, "effective_density_of_valence_states_at_300_K_per_cm3": 9.7e+20, "distance_to_the_next_valence_band_of_its_spin_eV": 1.01}, "ground_state": {"method": "r²SCAN+U", "program": "our DFT code", "energy_above_hull_meV_per_atom": 8, "magnetic_order_without_4f_moments": "antiferromagnetic"}, "notes_on_the_results": {"notes": ["Electrons: 310 mₑ at 20° from [10−1], 810 at 22° from the normal to the bc plane and 1900 at 18° from b, with a harmonic mean of 600. Their density-of-states mass, with all bands and valleys, is 24.8 mₑ. At the edge's own wavevector, the next band of its spin lies 0.39 eV higher. Among the states within 0.1 eV of the edge, that vertical distance falls to about 0.31 eV.", "Holes: 3.29 mₑ along a, 87 at 12° from c and 100 at 12° from the normal to the ac plane, with a harmonic mean of 9.22. Their density-of-states mass, with all bands and valleys, is 11.4 mₑ. At the edge's own wavevector, the next band of its spin lies 1.29 eV lower. Among the states within 0.1 eV of the edge, that vertical distance falls to about 1.01 eV.", "The gap of these bands, 1.05 eV, is well under HSE06's, 1.77, but HSE06 can overstate the gaps of such compounds, so either may be the nearer.", "The magnetic cell is twice as large as the crystal's primitive cell. That folds the bands, so the next band can be the same one, brought from another wavevector.", "The remaining notes are on the crystal's structure and ground state.", "The crystal's relaxation began in space group C2/m with 19 atoms in the primitive cell, and didn't keep that symmetry.", "The pattern of the opposed spins is in doubt, since the order that was lowest in rougher runs seems to lack a change of structure by which the ground state gained."], "on_the_method": {"known_error": "We have no test on magnets or on bands as narrow as its electrons' and holes', whose masses depend strongly on the functional and the U, and whose real carriers often hop as small polarons."}}, "run_times": {"this_property": ["Our DFT code, r²SCAN+U single point with band energies, 4 runs (38 atoms, 200 k-points, spin-polarised): from 3.6 min (bands at 61 k-points) to 9.6 min (bands at 320 k-points) on 16 vCPUs (Intel Xeon), summing to 30 min.", "BoltzTraP2, band interpolation and Boltzmann transport (38 atoms, 8 bands, 329 irreducible k-points): 5 s on 4 vCPUs (Intel Xeon).", "Together these used 8.0 vCPU-hours."]}}